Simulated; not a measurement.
{"formula": "GaF3", "space_group": "Fd-3m", "property": "orbital make-up of the electronic states", "method": {"name": "r²SCAN, with Löwdin's projections of the states", "program": "our DFT code", "known_error": "In our tests on 61 crystals, our DFT code and VASP agreed within 0.05 eV on a centre and 1 point on a share nine times in ten, but another choice of orbitals often changes a share by 10 to 60% of itself, and typically moves a centre by 0.1 eV, or by 0.3 for an early metal's d and 0.7 for a metal's p."}, "notes": ["Our DFT code projects the states on free atoms' orbitals, made orthogonal by Löwdin's method, and our own script averages over energy, so counts and shares are approximate.", "A shell's centre is the mean energy of the middle 80% of its filled states, over all its element's atoms, and its marks are the means around their 10% and 90% points. Its count includes its share of the bonds, so a formally empty shell has one too.", "What a shell has below the lowest energy that is counted, as in the 2s bands of N, O and F, is left out, so its count can be short.", "Energies are from the valence-band top, and states are counted down to −12 eV, or −17 for Ga 4s. A shell may have gaps between its marks, so its centre is a mean and needn't be a level. Weight in a distant band can pull a mark far out, and the centre too.", "The shares of the highest filled and the lowest empty state are means over any states that are degenerate with them. Those within 0.3 eV can differ, since a flatter band nearby can outweigh that state.", "The rest of the states lies in shells that aren't named, such as most elements' outer s, or in no orbital, as between the atoms.", "The remaining notes are on the crystal's structure and ground state.", "The gap of a halide in r²SCAN is typically 25 to 35% too narrow, by our tests."], "structure": {"origin_choice": 2, "cell": {"a": 10.056}, "sites": [["Ga", "16c", 0, 0, 0], ["F", "48f", 0.3135, 0.125, 0.125]], "relaxed_in": "r²SCAN", "starting_structure": "a calculated one from the Open Quantum Materials Database"}, "values": {"filled_shells": {"Ga 4s": {"electrons_per_atom": 0.4, "centre_eV": -5.12, "lower_mark_eV": -5.7, "upper_mark_eV": -3.2}, "Ga 4p": {"electrons_per_atom": 0.6, "centre_eV": -2.84, "lower_mark_eV": -4.3, "upper_mark_eV": -1.4}, "F 2p": {"electrons_per_atom": 5.6, "centre_eV": -1.34, "lower_mark_eV": -4.1, "upper_mark_eV": -0.2}}, "shares_within_0.3_eV_of_the_valence_band_top_percent": {"F 2p": 99, "the rest": 1}, "shares_within_0.3_eV_of_the_conduction_band_bottom_percent": {"Ga 4s": 71, "F 2p": 9, "Ga 4p": 3, "the rest": 17}, "shares_of_the_highest_filled_state_percent": {"F 2p": 99, "the rest": 1}, "shares_of_the_lowest_empty_state_percent": {"Ga 4s": 75, "F 2p": 8, "the rest": 17}}, "ground_state": {"method": "r²SCAN", "program": "our DFT code", "energy_above_hull_meV_per_atom": 17, "magnetic_order": "none"}, "notes_on_the_results": {"notes": ["The remaining notes are on the crystal's structure and ground state.", "The crystal lies 17 meV per atom above another structure of this formula, a measured one (COD 8100893) in space group R-3c."]}, "run_times": {"this_property": ["Our DFT code, r²SCAN single point with density of states (16 atoms, 5×5×5 k-mesh, 10×10×10 k-mesh for the density of states): 13 s on 16 vCPUs (AMD EPYC)."]}}